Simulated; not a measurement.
{"formula": "Ba4BiSbO8", "space_group": "Cmmm", "property": "vacancy", "of": {"defect": "O vacancy", "site": ["O", "8o", 0.2647, 0, 0.2723], "charge": 0}, "method": {"name": "r²SCAN supercell, relaxed in a fixed cell", "program": "dft", "known_error": "In 25 pure metals the vacancy's energy was 0.3 eV from the measured one on average and up to 1.1 eV off, and O's in twelve oxides 0.8 eV and up to 1.9; no alloy or metallic compound was checked, and of magnetic compounds only two oxides, whose O vacancies were 0.3 and 0.9 eV too high."}, "notes": ["It is in a supercell of 84 atoms that repeats every 12.2 Å.", "In the compound the chemical potential of O is at most its element's, and wherever it is lower, the vacancy costs less by as much.", "Only the neutral defect was calculated, though in a crystal with a gap a charged one may cost less.", "An element's sites are numbered in the order in which the structure lists them.", "The values leave out spin–orbit coupling.", "The remaining notes are on the crystal's structure and ground state.", "With spin–orbit coupling a gap in r²SCAN is usually too narrow, so it needn't be nearer the real one than the gap without."], "caution": "Some of these results are doubtful; see the notes after them.", "structure": {"cell": {"a": 6.031, "b": 13.495, "c": 6.089}, "sites": [["Ba", "4i", 0, 0.355, 0], ["Ba", "4j", 0, 0.1482, 0.5], ["Bi", "2a", 0, 0, 0], ["Sb", "2c", 0.5, 0, 0.5], ["O", "4i", 0, 0.1721, 0], ["O", "4j", 0, 0.3488, 0.5], ["O", "8o", 0.2647, 0, 0.2723]], "relaxed_in": "r²SCAN", "starting_structure": "a guess, made by putting other elements into another crystal's structure, and relaxing or resizing it with learned potentials"}, "values": {"formation_energy_with_its_atom_put_in_its_element_eV": 3.59, "the_same_with_no_atom_moved_eV": 4.35, "element_as": "O₂ molecules", "change_of_net_moment_muB": 0.0}, "ground_state": {"method": "r²SCAN", "program": "dft", "energy_above_hull_meV_per_atom": 5, "magnetic_order": "none"}, "notes_on_the_results": {"notes": ["Another defect let the crystal relax to a form that is 3 meV per atom lower, so the crystal is unstable at 0 K.", "Of the sites that DFT relaxed, the cheapest is O3.", "Relaxing moves the nearest atoms: 1 Sb by 0.20 Å inwards; 1 Bi by 0.10 Å inwards.", "The crystal's gap in r²SCAN is 2.12 eV, and the vacancy leaves no level deep in it, and no free electrons or holes. Its filled levels lie in the valence band or near it, so any electrons that it frees lie that low, which doesn't rule out a deep donor.", "The vacancy is set against the supercell relaxed without it, which lies 0.09 eV under the undistorted crystal. A learned potential (PET-OMat) gave DFT its first guesses. It finds the crystal itself ready to distort, as DFT does, so it didn't look for other minima, and one may be lower. Also relaxed: O2, 1.09 eV higher (its largest move is O's 0.17 Å); O1, 1.27 eV higher (its largest move is Bi's 0.49 Å and its highest filled level lies about 0.8 eV above the valence band).", "The remaining notes are on the crystal's structure and ground state.", "Without spin–orbit coupling, a wide gap in r²SCAN of an oxide of Bi is typically within about 10% of the measured edge of absorption."]}, "run_times": {"this_property": ["The learned potential PET-OMat, relaxations of a supercell with a vacancy (83 atoms, 3 defect positions): 84 s on 16 vCPUs (AMD EPYC).", "r²SCAN relaxation in a fixed cell, 5 runs (4 k-points): from 26 s to 31 s (both of those: 83 atoms, 8 steps) on 16 vCPUs (AMD EPYC), summing to 2.4 min.", "r²SCAN single point, 11 runs: from 15 s (83 atoms, 4 k-points) to 40 s (84 atoms, 16 k-points) on 16 vCPUs (AMD EPYC), summing to 5.3 min.", "r²SCAN single point, 4 runs: from 8 s (14 atoms, 24 k-points) to 38 s (83 atoms, 4 k-points) on 4 vCPUs (AMD EPYC), summing to 93 s.", "Together these used 2.5 vCPU-hours.", "Its runs, timed or not, include those on the perfect crystal, but not any shared ones behind its element's energy."]}}